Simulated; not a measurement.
{"property": "adsorption energy", "adsorbate": "Pt(MeCp)Me3", "adsorbate_name": "trimethyl(methylcyclopentadienyl)platinum", "adsorbate_formula": "C9H16Pt", "surface": "bare monoclinic HfO₂(001)", "series": ["Adsorption of Pt(MeCp)Me3 on monoclinic HfO₂(001), changing how the surface is ended"], "definition": "The energy of the slab with one adsorbate, less those of the relaxed clean slab and the free adsorbate, so that a negative one means binding. It has no zero-point, thermal or spin–orbit term.", "method": "Plane-wave PAW DFT, with a dipole correction and Gaussian smearing of 0.01 eV, extrapolated to none. r²SCAN+rVV10 relaxed the slabs at a cutoff of 570 eV with the Γ point. rev-vdW-DF2, RPBE-D3, HSE06-D3 and ωB97M-V are self-consistent single points on those structures, at 510 eV (570 for ωB97M-V). D3 is the dftd3 library's, with zero damping for RPBE and Becke–Johnson damping for HSE06. The free adsorbate is in a box, at Γ, relaxed from a conformer that the learned potential OrbMol chose. The DFT code's cutoffs are the middle of a smooth edge, and its single points have its search for lower electronic states. The slab's runs have no spin, and that with the adsorbate was tested for a magnetic state.", "slab": "The slab was cut from the bulk crystal, with 4 trilayers, of which the lowest is held. Its back is bare and relaxed. Its cell has 64 O and 32 Hf, and one adsorbate on one side, which is 0.95 per nm².", "search": "The learned potential PET-MAD with D3 and another learned potential proposed poses from 240 starts and 48 further moves. DFT took a few steps in 14 trials, and went on to relax 1. The search was for the whole molecule, and didn't look for its reactions, whose products may lie much lower. A further search with PET-MAD, from 80 more starts, let the molecule's ligands slip on its metal, and DFT's trials include its best whole poses. Starts were put in contact, so a barrier may lie between the gas and a structure here.", "known_errors": "Against 25 measured energies of small molecules on bare MgO, TiO₂ and ZnO, r²SCAN+rVV10 passed our check. It missed them by 0.12 eV on average (20% of their mean), always binding too strongly, and changes between like cases by 0.08 eV (23%). The other methods' errors in the energies were 9% in rev-vdW-DF2, 17% in RPBE-D3, 24% in HSE06-D3 and 19% in ωB97M-V. None of those adsorbates had Pt, so this case counts as unchecked. In 76 adsorptions of molecules on silicon and, less often, its oxide and nitride, mostly weak ones, the mean differences from our values corrected to CCSD(T) were 8% (0.05 eV) for r²SCAN+rVV10, 10% for rev-vdW-DF2, 12% for ωB97M-V, 15% for RPBE-D3 and 17% for HSE06-D3. In 70 random cases, two searches that were at least as thorough as this one differed by over 0.05 eV in five (by up to 1.2 eV, or about 50%), and in a sixth only one of them found a minimum with the molecule whole. So a lower structure is missed in a few per cent or more. In 25 cases, 1.3 to 2 times the area moved the energy by 0.02 eV on average (1%), and 0.19 at most. In 27 cases on nine crystalline faces, a slab half as thick again moved it by 0.01 eV on average (1%) and 0.08 at most, but on rutile TiO₂(110) the thickness moved it by up to 0.3 eV (12%).", "notes": ["A ligand has slipped or loosened, so that 4 of the molecule's 8 Pt–C bonds are still near a normal length.", "The energies here count from a higher, metastable form."], "doubts": ["Some of these results are doubtful; see the notes after them."], "adsorption_energy_eV": {"r²SCAN+rVV10": -2.64, "rev-vdW-DF2": -1.98, "RPBE-D3": -1.83, "HSE06-D3": -2.8, "ωB97M-V": -2.64}, "agreement": "The 5 functionals agree on the sign. They span 0.97 eV, or 37% of r²SCAN+rVV10's value.", "in_r²SCAN+rVV10": {"geometry": {"about": "A bond here is a distance within 0.4 Å of the sum of two covalent radii, or 0.3 Å with H.", "binding": "5 of its C are each bonded to 1 Hf of the surface; its Pt is bonded to 2 O of the surface. Within the adsorbate 3 Pt–C bonds opened. Within the slab 1 Hf–O bond opened and 1 Hf–O bond formed.", "bonds_to_the_surface": {"adsorbate C (which had bonds to 2 C, 1 H and 1 Pt) to surface Hf (which had bonds to 5 O)": {"ang": [2.38, 2.51, 2.53, 2.76], "bond_index_ICOBI": [0.24, 0.22, 0.22, 0.17]}, "adsorbate Pt (which had bonds to 8 C) to surface O (which had bonds to 2 Hf)": {"ang": [2.21, 2.25], "bond_index_ICOBI": [0.17, 0.18]}, "adsorbate C (which had bonds to 3 C and 1 Pt) to surface Hf (which had bonds to 5 O)": {"ang": [2.8], "bond_index_ICOBI": [0.13]}}, "height_of_its_lowest_C_over_the_outermost_O_ang": 0.86, "its_most_changed_bonds_free_and_adsorbed_ang": {"Pt–C": [[2.327, 4.273], [2.349, 4.005], [2.325, 3.476], [2.332, 2.95]], "C–C": [[1.431, 1.41], [1.421, 1.402], [1.428, 1.416], [1.413, 1.419]]}, "largest_move_in_the_slab_but_for_H_ang": {"O": 2.27}, "shortest_distance_to_its_periodic_images_ang": 2.47}, "parts_of_the_energy_eV": {"straining_the_slab": 1.75, "straining_the_adsorbate": 2.37, "between_its_periodic_images_without_the_slab": -0.08, "joining_the_two_in_those_shapes": -6.68}, "rVV10's_term_within_the_whole_eV": -0.88, "bader_charges_e": {"net_on_the_adsorbate's_atoms": 0.08, "at_its_closest_bonds_before_and_after": {"adsorbate Pt (which had bonds to 8 C)": [0.55, 0.73], "surface O (which had bonds to 2 Hf)": [-1.32, -1.27], "adsorbate C (which had bonds to 2 C, 1 H and 1 Pt)": [-0.1, -0.3], "adsorbate C (which had bonds to 3 C and 1 Pt)": [-0.06, -0.03]}}, "dipole_of_the_free_adsorbate_debye": 1.8, "shift_of_the_vacuum_level_on_adsorption_eV": -0.62, "structure": {"about": "In Å, from the slab's nearest atom, with z along the outward normal.", "cell_ang": [[10.179, 0.0, 0.0], [0.0, 10.368, 0.0], [0.0, 0.0, 31.0]], "adsorbate": ["Pt -0.21 1.40 1.70", "C -4.34 0.30 1.60", "C -4.20 1.64 2.03", "C -5.12 2.40 2.91", "C -3.05 2.16 1.42", "C -2.41 1.11 0.68", "C -3.24 -0.04 0.78", "H -5.14 -0.37 1.89", "H -4.55 2.92 3.69", "H -5.84 1.75 3.39", "H -5.65 3.15 2.33", "H -2.72 3.19 1.49", "H -1.67 1.24 -0.08", "H -3.08 -1.01 0.33", "C -0.49 2.83 3.11", "H -0.54 3.79 2.60", "H 0.33 2.85 3.84", "H -1.42 2.64 3.64", "C 1.75 1.42 2.19", "H 2.23 2.28 1.70", "H 2.20 0.48 1.84", "H 1.88 1.51 3.26", "C -0.51 -0.02 3.11", "H -0.23 -0.98 2.67", "H 0.07 0.16 4.01", "H -1.58 -0.03 3.35"], "nearest_atoms_of_the_slab": ["O 0.00 0.00 0.00", "O 0.02 2.79 -0.06", "O -5.38 3.04 -0.01", "O -2.41 -2.30 -1.55", "Hf -4.21 1.71 -0.77", "O -2.73 2.78 -1.63", "O -4.99 -2.54 -0.11", "O 3.05 0.27 -0.55", "O -2.30 5.35 -0.34", "O -4.51 0.02 -2.05", "Hf 1.29 1.29 -0.97", "Hf -0.57 -1.41 -1.28", "Hf -1.15 3.99 -1.21", "Hf -3.71 -3.71 -1.03", "O -1.70 -0.29 -2.88", "O 0.10 2.41 -2.65", "Hf -6.03 -1.21 -1.29", "O 0.22 -2.85 -0.13", "O 2.42 2.84 -1.73", "O 0.79 -0.12 -2.40", "O 2.83 5.42 -0.23", "Hf -3.27 -1.45 -3.44", "Hf -6.31 4.15 -1.30", "O -4.76 -2.66 -2.71"]}}, "orbital_levels_from_the_vacuum_eV": {"about": "A thin slab's edges differ from a thick crystal's, and may be those of either face. An empty level within 1.2 eV of the vacuum is left out.", "r²SCAN+rVV10": {"clean_slab_over_the_whole_zone": {"highest_filled": -7.39, "lowest_empty": -3.16}, "free_adsorbate": {"highest_filled": -5.28}, "with_the_adsorbate_on_the_mesh": {"highest_filled": -6.03, "lowest_empty": -2.53, "shares_of_those_on_the_adsorbate": [0.83, 0.0]}}, "HSE06": {"clean_slab_over_the_whole_zone": {"highest_filled": -8.09, "lowest_empty": -2.76}, "free_adsorbate": {"highest_filled": -5.83}, "with_the_adsorbate_on_the_mesh": {"highest_filled": -6.5, "lowest_empty": -2.18, "shares_of_those_on_the_adsorbate": [0.83, 0.0]}}}, "notes_on_the_results": {"doubts": ["It counts as whole, but has 4 Pt–C bonds stretched by over 18%, and so has gone part of the way to a reaction."]}, "runs_below": "They are those on the slab with its adsorbate, and any that ran out of memory. The references' had like inputs, and are left out with their warnings. The first steps were stopped after six on purpose, which the DFT code can call a failure.", "run_times": ["relaxations with a learned potential, and not DFT (122 atoms): 43 s on one shared H100.", "search for poses with the learned potential PET-MAD-S 1.6.0 and D3, 2 runs (122 atoms): 1,379 to 1,417 s each on 16 vCPUs (AMD EPYC, Intel Xeon).", "r²SCAN+rVV10 first steps from several poses in the DFT code, 4 runs (122 atoms): 220 to 814 s each on 8 vCPUs (AMD EPYC, Intel Xeon).", "r²SCAN+rVV10 relaxation (122 atoms): 153 s on 8 vCPUs (AMD EPYC).", "r²SCAN+rVV10 single point (122 atoms): 1,628 s on 8 vCPUs (Intel Xeon).", "rev-vdW-DF2 and RPBE single points (122 atoms): 50 s on 8 vCPUs (AMD EPYC).", "HSE06 single point (122 atoms): 1,144 s on 8 vCPUs (Intel Xeon).", "run in the DFT code that needed more memory: 1,090 s on 8 vCPUs (AMD EPYC).", "ωB97M-V single point (122 atoms): 2,969 s on 16 vCPUs (Intel Xeon)."]}